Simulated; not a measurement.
{"formula": "Mg2Co3O8", "space_group": "P-1", "property": "electric field gradients and quadrupole couplings", "method": {"name": "r²SCAN+U (U = 2.3 eV on Co)", "program": "dft", "known_error": "In our tests on 74 crystals, none a known magnet or with a U, 83 quadrupole couplings lay typically 10% from the measured ones, but small ones can be far off, and in four salts with nearly degenerate d orbitals Fe's Mössbauer splittings were mostly 1.6 to 3 times too large."}, "notes": ["The gradients are for atoms at rest. Vzz is the tensor's principal value of largest size. A coupling is the size of eQVzz/h, for the isotope's tabulated quadrupole moment Q (Stone, IAEA, INDC(NDS)-0833, 2021). A site's number counts its element's sites in the structure's order.", "The gradients are those of the magnetic state, whose order, uneven filling of the orbitals or slight distortion can give a site a gradient or an asymmetry that the structure's symmetry forbids. Where it makes a site's atoms differ, the largest is given. An NQR line leaves out the hyperfine field of that order, which would split it.", "The remaining notes are on the crystal's structure and ground state.", "In our tests on oxides, the gap in r²SCAN with a U missed measured ones by 0.5 eV on average, and was about as often too wide as too narrow.", "r²SCAN+U can choose the wrong magnetic order, or give one to a crystal that really has none.", "With a U, an order of the d orbitals can distort a crystal far more than it really does."], "caution": "The crystal's structure or ground state is in some doubt; see the notes after the results.", "values": {"sites": {"Mg": {"Vzz_1e21_V_per_m2": -0.86, "asymmetry": 0.18, "isotope": "25Mg", "quadrupole_coupling_size_MHz": 4.12, "highest_NQR_line_MHz": 1.23}, "Co1": {"Vzz_1e21_V_per_m2": -14.4, "asymmetry": 0.19, "Vzz_axis": "towards a neighbouring O", "isotope": "59Co", "quadrupole_coupling_size_MHz": 146, "highest_NQR_line_MHz": 31.1}, "Co2": {"Vzz_1e21_V_per_m2": -14.4, "asymmetry": 0.06, "Vzz_axis": "towards a neighbouring O", "isotope": "59Co", "quadrupole_coupling_size_MHz": 146, "highest_NQR_line_MHz": 31.3}, "O1": {"Vzz_1e21_V_per_m2": -9.34, "asymmetry": 0.36, "isotope": "17O", "quadrupole_coupling_size_MHz": 5.78, "highest_NQR_line_MHz": 1.69}, "O2": {"Vzz_1e21_V_per_m2": -8.76, "asymmetry": 0.42, "isotope": "17O", "quadrupole_coupling_size_MHz": 5.43, "highest_NQR_line_MHz": 1.58}, "O3": {"Vzz_1e21_V_per_m2": -3.76, "asymmetry": 0.13, "isotope": "17O", "quadrupole_coupling_size_MHz": 2.33, "highest_NQR_line_MHz": 0.696}, "O4": {"Vzz_1e21_V_per_m2": -6.82, "asymmetry": 0.65, "isotope": "17O", "quadrupole_coupling_size_MHz": 4.22, "highest_NQR_line_MHz": 1.18}}}, "structure": {"cell": {"a": 4.752, "b": 5.6, "c": 5.744, "alpha": 61.2, "beta": 72.34, "gamma": 89.64}, "sites": [["Mg", "2i", 0.1602, 0.7207, 0.5518], ["Co", "1a", 0, 0, 0], ["Co", "2i", 0.4954, 0.2587, 0.9977], ["O", "2i", 0.0975, 0.6644, 0.2201], ["O", "2i", 0.1007, 0.1161, 0.2225], ["O", "2i", 0.4147, 0.1, 0.79], ["O", "2i", 0.4356, 0.5967, 0.7877]], "relaxed_in": "r²SCAN+U (U = 2.3 eV on Co)", "starting_structure": "a calculated one from the Materials Project"}, "ground_state": {"method": "r²SCAN+U", "program": "dft", "energy_above_hull_meV_per_atom": 90, "magnetic_order": "antiferromagnetic"}, "notes_on_the_results": {"notes": ["By Löwdin's projections, Co1's d orbitals hold 7.06 electrons, and dxy + dx²−y² − (dxz + dyz)/2 − dz² is −0.54, with z along the axis of Vzz; Co2's d orbitals hold 7.10 electrons, and dxy + dx²−y² − (dxz + dyz)/2 − dz² is −0.53, with z along the axis of Vzz. These counts move charge from anions to cations, so they compare only between sites with like neighbours, and to about 0.03 electron. A positive imbalance makes Vzz more positive, but uneven p orbitals, which aren't counted, often outweigh it.", "The remaining notes are on the crystal's structure and ground state.", "The crystal's relaxation began in space group C2/m with 13 atoms in the primitive cell, and didn't keep that symmetry.", "Another structure of this formula, one from the Materials Project in space group P6_3mc, lies 12 meV per atom below the crystal.", "The electrons with a U may settle in several states, and this is the lowest that a search found in this cell."]}, "run_times": {"this_property": ["r²SCAN+U single point with electric field gradients (26 atoms, 168 k-points, spin-polarised): 1.9 min on 16 vCPUs (AMD EPYC).", "r²SCAN+U single point (26 atoms, 168 k-points, spin-polarised): 96 s on 16 vCPUs (AMD EPYC).", "Together these used 56 vCPU-minutes."]}}